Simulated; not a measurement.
{"step": "Si2H6* → 2 SiH3*", "covered_by": "I*, 8 in the cell, or 5.9 a nm²", "face": "C54-TiSi₂(111)", "about": "Part of a network of reactions for the thermal atomic layer deposition of TiSi2 on itself. The slab was cut from the crystal at rev-vdW-DF2's lattice (a = 4.805, b = 8.267, c = 8.541 Å), and is 6.9 Å thick, with its lowest 42% of atoms held and Si outermost. In rev-vdW-DF2 it had the lowest surface energy of 26 endings of 9 low-index faces that aren't polar, each in its smallest cell, at chemical potentials midway between those of the film's equilibria with its two neighbouring solids. In rev-vdW-DF2's tests of this slab with Cl, CO and an adatom, a finer k-mesh than the energies' moved an energy of adsorption by up to 0.01 eV (1.1%), a wider cell (where the site was the same) by 0.006 eV (0.5%), and more held layers by 0.04 eV (3.5%), where the percentages are of those energies' mean size. The film is taken to be this form of the crystal, though it may grow in another, or be amorphous.", "method": "Plane-wave PAW DFT in our DFT code. rev-vdW-DF2 made the structures and vibrations, from starts that learned potentials proposed, and r²SCAN+rVV10, optB88-vdW and RPBE are single points on those structures. optB88-vdW is close kin to rev-vdW-DF2, so their agreement shows little. RPBE has no dispersion, so it binds large fragments too weakly, to the slab and to each other. A star marks what is adsorbed. Energies are electronic, with no zero-point energy unless they say so. PET-MAD ran with D3 dispersion. The slab is Ti24Si48, with its lowest 30 atoms held, in a cell of 1.36 nm² by 25 Å, with a dipole correction. Its k-mesh is 2×2 shifted for structures and 3×3 for energies, which are extrapolated from a Gaussian smearing of 0.2 eV. Each energy had a search for lower electronic states. rev-vdW-DF2's also tested for a magnet, and the other methods have spin only where it found one. In a bond or a structure the slab's atoms are marked (s) and the layer's (l), and z is from the slab's highest atom under the layer alone. Atoms count as bonded within 1.22 times the sum of their covalent radii plus 0.1 Å, and hollows of different stacking aren't told apart. Wavenumbers are with the slab held still, so by the reduced mass the stretch of a bond to one of its atoms is too low, by up to about half where that atom is much the lighter. The layer is held still too, so the stretch of a heavy atom's bond to one of its light atoms can be several times too low. The layer's copies are spectators, and whatever the equation names is added to them. Every structure has that same count, which stay whole on the slab but are arranged anew, and its energy is taken against the layer alone, as its own search arranged it, which needn't be the lowest way. What is added can squeeze the spectators into the rest of a small cell, which can cost more than on a wide face at this coverage. Only a metal atom that is added, bare or in a complex, may bond to spectators, and not if one of its ligands is their like. Any other bond to one counts as another species, and so as another step. Whether such a layer would form, or last at a process's temperature, isn't tested here. Each reactant and product is at its lowest found, in a cell of its own with the whole layer. But Si2H6* was sought by landing the free molecule, so a lower form may lie behind a barrier. A path may pass through such a form, and the values still count from the given one.", "the_layer_alone_in_rev-vdW-DF2": {"copies_by_their_bonds": {"I to 1 Si and 1 Ti": 6, "I to 1 Si": 2}}, "search": "The learned potential PET-MAD began 36 scans and 80 guesses with the bonds half made, tried tops in 128 further arrangements of the spectators, and refined the lowest. DFT tried 2 of its lowest paths, and a lower one may exist. Moves between sites, of the spectators too, are taken to be faster than the step.", "known_errors": ["Against 15 barriers of small molecules on Ru, Rh, Ir and NiAl, derived from measurements (three are those of functionals that match molecular beams, one of them RPBE), the mean absolute error was 0.41 eV (46% of the mean size) in rev-vdW-DF2, 0.50 (55%) in r²SCAN+rVV10, 0.35 (39%) in optB88-vdW and 0.16 (18%) in RPBE. On average rev-vdW-DF2 put the 7 from the gas 0.56 eV (77%) too low, the 5 splittings on the surface 0.29 eV (31%) too low and the 3 recombinations 0.28 eV (22%) too high. In rev-vdW-DF2, 29 differences between them of over 0.2 eV (0.87 on average) were 58% off, and 86% had the right sign. So rev-vdW-DF2 missed our pass mark (0.2 eV and 25%, with differences under 50% off and 85% right in sign). RPBE met it. Trends between faces are barely tested. No measured case had a halogen, a precursor or a large ligand, or was on Mo or a silicide.", "That check is of clean faces. Among spectators only two values were checked, water's binding among O on Ru and CO's barrier to burning among O on Rh (with 0.44 of a layer, against the measured 0.5), and the mean absolute error was 0.18 eV (20% of the mean size) in rev-vdW-DF2, 0.33 (37%) in r²SCAN+rVV10, 0.18 (21%) in optB88-vdW and 0.27 (30%) in RPBE. These are too few for a pass.", "A lower arrangement may exist. A fragment that is no step's reactant has seldom had such a start.", "Of 161 random states and tops on covered faces, a search twice as long from another seed found one lower by over 0.1 eV for 29 (18%), by 1.12 eV at most, and only a higher one for 25. It found one for 1 of the 2 that had none.", "In 14 random cases with no spin in the narrower cells, VASP's r²SCAN+rVV10 gave the saddles' heights over their two ends within 0.008 eV of this program's on average (1.0% of their mean size), and 0.04 eV at worst."], "outcome": "The top is a saddle that was converged on DFT's forces, with a negative curvature along its mode. DFT relaxations from its two sides gave the structures before and after it. Those could stop at 0.05 eV/Å, so either may be a shelf and no true minimum.", "top_above_the_reactants_eV": {"covered": {"rev-vdW-DF2": 1.21, "r²SCAN+rVV10": 1.24, "optB88-vdW": 1.47, "RPBE": 1.98, "range": "0.77 eV, 52% of their mean size (0.26 eV without RPBE)"}}, "top_above_the_free_molecule_eV": {"covered": {"rev-vdW-DF2": 0.82, "r²SCAN+rVV10": 0.91, "optB88-vdW": 0.97, "RPBE": 2.36, "range": "1.54 eV, 122% of their mean size (0.15 eV without RPBE)", "signs": "agree"}}, "top_above_the_products_eV": {"covered": {"rev-vdW-DF2": 1.74, "r²SCAN+rVV10": 1.72, "optB88-vdW": 1.61, "RPBE": 1.68, "range": "0.13 eV, 8% of their mean size (0.13 eV without RPBE)"}}, "reaction_energy_eV": {"covered": {"rev-vdW-DF2": -0.53, "r²SCAN+rVV10": -0.48, "optB88-vdW": -0.13, "RPBE": 0.31, "range": "0.84 eV, 232% of their mean size (0.40 eV without RPBE)", "signs": "differ, but only by RPBE's"}, "clean": {"rev-vdW-DF2": -0.34, "r²SCAN+rVV10": -0.37, "optB88-vdW": -0.3, "RPBE": -0.29}}, "rates": {"about": "By transition-state theory, at kT/h over the highest in free energy of the top and the two sides, with no tunnelling, diffusion or count of equivalent paths. Where two fragments meet, a constant is per site, and is to be multiplied by both coverages. The adsorbate's atoms vibrate harmonically on a rigid slab, with imaginary modes and those under 50 cm⁻¹ raised to that, which understates the entropy of what is loosely bound. They leave out the layer's own vibrations and the entropy of its arrangements.", "°C": [200, 300, 400], "forward": {"rev-vdW-DF2_zero_point_change_to_the_top_eV": 0.03, "rev-vdW-DF2_prefactor_over_the_top_at_300_°C_per_s": "8.4e+09", "log10_rate_constant_per_s": {"rev-vdW-DF2": [-3.2, -0.9, 0.6], "r²SCAN+rVV10": [-3.5, -1.2, 0.4], "optB88-vdW": [-6.0, -3.3, -1.4], "RPBE": [-11.4, -7.8, -5.2], "range": [8.2, 6.9, 5.8], "range_without_RPBE": [2.8, 2.4, 2.0]}}, "backward": {"rev-vdW-DF2_zero_point_change_to_the_top_eV": 0.05, "rev-vdW-DF2_prefactor_over_the_top_at_300_°C_per_s": "1.2e+13", "log10_rate_constant_per_s": {"rev-vdW-DF2": [-6.1, -2.7, -0.3], "r²SCAN+rVV10": [-5.8, -2.5, -0.1], "optB88-vdW": [-4.6, -1.5, 0.7], "RPBE": [-5.4, -2.1, 0.2], "range": [1.5, 1.2, 1.0], "range_without_RPBE": [1.5, 1.2, 1.0]}}, "from_the_gas": {"about": "Of an ideal gas that is trapped at every collision, and then either leaves or takes this step, on 15 sites a nm². It assumes a free way to where the path begins, which may be a ready hole in the layer, so the real chance may be orders of magnitude lower.", "collisions_per_site_and_s_at_10_Pa": [10000.0, 9300.0, 8600.0], "log10_chance_per_collision_if_the_way_in_is_free": {"rev-vdW-DF2": [-14.7, -13.0, -11.8], "r²SCAN+rVV10": [-15.6, -13.8, -12.4], "optB88-vdW": [-16.2, -14.3, -12.8], "RPBE": [-31.0, -26.5, -23.3], "range": [16.3, 13.5, 11.5], "range_without_RPBE": [1.5, 1.3, 1.0]}}}, "in_rev-vdW-DF2": {"apart": {"Si2H6*": "it lies clear of the slab", "SiH3*": "Si to 1 Si and 2 Ti; H to 1 Ti (×2)"}, "along_the_path": {"before": {"eV_against_the_top_on_the_structures_mesh": -0.09, "parting_Si1–Si5_Å": 2.63, "bonded": "Si to 2 Si and 2 Ti; H to 1 Ti; Si to 1 Si and 1 Ti"}, "top": {"eV_against_the_top_on_the_structures_mesh": 0.0, "parting_Si1–Si5_Å": 2.96, "bonded": "Si to 2 Si and 2 Ti; H to 1 Ti; Si to 1 Si"}, "after": {"eV_against_the_top_on_the_structures_mesh": -0.25, "parting_Si1–Si5_Å": 3.56, "bonded": "Si to 2 Si and 2 Ti; H to 1 Ti; Si to 1 Si"}}, "at_the_top": {"bonds_to_the_slab_Å": {"Si1–Ti(s)": [2.63, 2.84], "Si1–Si(s)": [2.63, 2.71], "H3–Ti(s)": [1.86], "Si5–Si(s)": [2.56]}, "own_bonds_Å": {"Si1–H2": 1.5, "Si1–H3": 1.58, "Si1–H4": 1.51, "Si5–H6": 1.5, "Si5–H7": 1.49, "Si5–H8": 1.49}, "bader_charge_e": -0.37, "bader_charges_e": {"Si1": 1.55, "H2": -0.6, "H3": -0.67, "H4": -0.63, "Si5": 1.91, "H6": -0.66, "H7": -0.63, "H8": -0.63}, "work_function_eV": {"the_layer_alone": 4.99, "with_it": 4.97}, "wavenumbers_cm-1": "41 149 189 191 212 257 347 416 434 463 525 680 748 801 840 905 960 1242 1712 2038 2071 2088 2141 2174", "to_the_nearest_spectators_Å": ["H7–I(l) 3.09", "Si5–I(l) 3.39", "Si1–I(l) 3.64"], "structure_Å": "Si1 0.00 0.00 0.55; H2 -0.93 -0.39 1.66; H3 -0.08 -1.37 -0.23; H4 1.35 -0.10 1.21; Si5 0.74 2.58 1.79; H6 -0.12 1.43 2.21; H7 2.15 2.20 2.12; H8 0.22 3.68 2.65; Ti(s) -0.02 -1.09 -2.07; Ti(s) -0.21 1.94 -1.21; Si(s) 1.92 0.55 -1.16; Si(s) -2.36 1.24 0.11; Si(s) 1.15 3.93 -0.34; I(l) 5.10 1.55 1.52; I(l) 2.40 5.53 1.54; I(l) -2.16 -2.82 1.32"}}, "notes": ["On the clean face's lowest proposed path DFT found no saddle, as it only falls towards the products, so there is no top to compare.", "Si2H6* is bound differently on the clean face (Si to 1 Si and 1 Ti; H to 1 Si and 1 Ti), so the two faces' values are of unlike states.", "In RPBE the reactant lies above the free molecule at this structure, so barriers and rates from that state mean little there."], "doubts": ["Some of these results are doubtful; see the notes after them."], "notes_on_the_results": {"doubts": ["In rev-vdW-DF2 2 of 5 starts of Si2H6* on the clean face didn't stay as they were. The lowest of those became SiH3SiH2* + H*, 0.02 eV below the given state, which may be short-lived.", "SiH3*, with the layer, moves an atom of the slab by about 1.38 Å, so it doesn't simply lie on the face as that was cut.", "On a rigid slab the saddle has no imaginary mode, so its lowest one is left out of the rates.", "The top, with the layer, moves an atom of the slab by about 1.1 Å, so it doesn't simply lie on the face as that was cut."]}, "run_times": ["a search for a fragment's layers with the learned potential PET-MAD (90 atoms): 1,979 s on 16 vCPUs (AMD EPYC).", "anneals by molecular dynamics, and relaxations with a learned potential, and not DFT (80 atoms): 102 s on one shared H100.", "relaxations with a learned potential, and not DFT (80 atoms): 1 s on one shared H100.", "rev-vdW-DF2 relaxation of a slab in our DFT code, 5 runs (80 atoms): 59 to 187 s each on 16 vCPUs (AMD EPYC, Intel Xeon).", "rev-vdW-DF2 single point on a slab in our DFT code, with a search for lower electronic states, 4 runs (80 to 88 atoms): 37 to 368 s each on 16 vCPUs (AMD EPYC).", "a search for a fragment's poses with the learned potential PET-MAD (80 atoms): 400 s on 16 vCPUs (AMD EPYC).", "a search for a step's saddles with the learned potential PET-MAD, 2 runs (80 to 88 atoms): 1,278 to 4,321 s each on 16 vCPUs (AMD EPYC, Intel Xeon).", "a search for a fragment's poses among spectators with the learned potential PET-MAD (88 atoms): 1,280 s on 16 vCPUs (Intel Xeon).", "rev-vdW-DF2 search for a saddle and its ends in our DFT code, with the learned potential PET-MAD choosing the steps (88 atoms): 1,286 s on 16 vCPUs (Intel Xeon).", "r²SCAN+rVV10 single point on a slab in our DFT code, with a search for lower electronic states, 2 runs (80 to 88 atoms): 123 to 145 s each on 16 vCPUs (AMD EPYC).", "optB88-vdW single point on a slab in our DFT code, with a search for lower electronic states, 2 runs (80 to 88 atoms): 45 to 57 s each on 16 vCPUs (AMD EPYC).", "RPBE single point on a slab in our DFT code, with a search for lower electronic states, 2 runs (80 to 88 atoms): 40 to 41 s each on 16 vCPUs (AMD EPYC, Intel Xeon).", "rev-vdW-DF2 force constants of an adsorbate by finite differences in our DFT code, 2 runs (88 atoms): 391 to 578 s each on 16 vCPUs (Intel Xeon)."]}